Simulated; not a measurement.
{"formula": "LaIrIn2", "space_group": "Cmcm", "property": "surface energy and work function", "of": {"face": "(0 0 1)", "termination": "In, with LaIr at 1.62 Å beneath it as cut"}, "method": {"name": "r²SCAN on a slab", "program": "dft", "known_error": "In our r²SCAN tests, work functions were 0.2 eV too low on average and up to 0.7 (37 faces of 16 crystals), and five elements' mean surface energies within 21% of measurement; compounds' are untested."}, "notes": ["The surface stress is rough: in our test on one face of a metal, it went from 0.8 to 1.9 N/m with the mesh and the thickness.", "The slab is bare and stoichiometric. A learned potential (PET-OMat) chose its cut and starting positions, from which r²SCAN relaxed it. A reconstruction may have been missed, and no other thickness was tried.", "The values leave out spin–orbit coupling."], "structure": {"cell": {"a": 4.465, "b": 10.285, "c": 8.14}, "sites": [["La", "4c", 0, 0.0648, 0.25], ["Ir", "4c", 0, 0.7865, 0.25], ["In", "8f", 0, 0.3504, 0.051]], "relaxed_in": "r²SCAN", "starting_structure": "a calculated one from the Materials Project", "slab": {"atoms": 16, "thickness_A": 16.3, "surface_cell": {"a": 4.47, "b": 5.61, "gamma": 66.5}}}, "values": {"surface_energy_J_per_m2": 1.13, "work_function_eV": 3.92, "tensile_surface_stress_averaged_over_directions_N_per_m": 1.1, "outer_atoms_move_out_from_slab_middle_A": {"In": -0.12}}, "ground_state": {"method": "r²SCAN", "program": "dft", "energy_above_hull_meV_per_atom": 0, "magnetic_order": "none"}, "notes_on_the_results": {"notes": ["The cut breaks 17.4 La–In (3.43 Å), 13.1 In–In (3.15 to 3.19 Å) and 8.7 Ir–In (2.83 Å) bonds per nm², for the two new faces together."]}, "run_times": {"this_property": ["The learned potential PET-OMat, first guess at the structure, which DFT may not use (8 atoms): 8 s on 4 vCPUs (Intel Xeon).", "The learned potential PET-OMat, screening and relaxations of candidate slabs, 3 runs (at most 112 atoms): from 26 s (1 face) to 3.2 min (14 faces) on 16 vCPUs, summing to 4.1 min.", "r²SCAN relaxation in a fixed cell, 3 runs (cell with vacuum): from 31 s (16 atoms, 81 k-points, 4 steps) to 80 s (40 atoms, 20 k-points, 6 steps) on 16 vCPUs, summing to 2.8 min.", "r²SCAN single point, 2 runs: 40 s (8 atoms, 1,183 k-points) and 76 s (24 atoms, 91 k-points, cell with vacuum) on 4 vCPUs.", "r²SCAN single point, 4 runs: from 16 s (8 atoms, 1,260 k-points) to 73 s (40 atoms, 42 k-points, cell with vacuum) on 16 vCPUs (AMD EPYC), summing to 2.3 min.", "Together these used 2.6 vCPU-hours.", "These runs were for 3 cuts of its faces together."]}}